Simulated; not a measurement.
{"formula": "Th2AlH4", "space_group": "I4/mcm", "property": "surface energy and work function", "of": {"face": "(1 0 1)", "terminations": ["half a plane of H, with H at 0.21 Å beneath it as cut", "half a plane of H, with Th at 0.71 Å beneath it as cut"]}, "method": {"name": "r²SCAN on a slab", "program": "dft", "known_error": "In our r²SCAN tests, work functions were 0.2 eV too low on average and up to 0.7 (37 faces of 16 crystals), and five elements' mean surface energies within 21% of measurement; compounds' are untested."}, "notes": ["The surface stress is rough: in our test on one face of a metal, it went from 0.8 to 1.9 N/m with the mesh and the thickness.", "The cut leaves half of one plane on each side, and a face that ends in a whole plane can have very different values.", "The slab's two sides differ, so its energy and stress are their means, and any pair of numbers is in the order of the terminations.", "The slab is bare and stoichiometric. A learned potential (PET-OMat) chose its cut and starting positions, from which r²SCAN relaxed it, with its middle held. A reconstruction may have been missed, and no other thickness was tried.", "The values leave out spin–orbit coupling."], "caution": "Some of these results are doubtful; see the notes after them.", "values": {"mean_surface_energy_J_per_m2": 1.17, "work_function_eV": [2.98, 3.0], "mean_tensile_surface_stress_averaged_over_directions_N_per_m": 0.6, "outer_atoms_move_out_from_slab_middle_A": [{"H": -0.6}, {"H": 0.01}]}, "structure": {"cell": {"a": 7.645, "c": 6.501}, "sites": [["Th", "8h", 0.1646, 0.6646, 0], ["Al", "4a", 0, 0, 0.25], ["H", "16l", 0.1292, 0.6292, 0.35]], "relaxed_in": "r²SCAN", "starting_structure": "a calculated one from the Materials Project", "slab": {"atoms": 84, "thickness_A": 14.9, "surface_cell": {"a": 6.31, "b": 12.52, "gamma": 103.7}}}, "ground_state": {"method": "r²SCAN", "program": "dft", "energy_above_hull_meV_per_atom": 43, "magnetic_order": "none"}, "notes_on_the_results": {"notes": ["Relaxing forms new Al–H bonds of 1.79 Å in place of severed ones.", "It moves H atoms by up to 1.7 Å, so the values are of a face that has rearranged, and may no longer end as it was cut.", "The cut breaks 20.9 Th–H (2.31 to 2.46 Å), 10.4 Th–Al (3.29 Å), 7.8 Th–Th (3.56 to 3.74 Å) and 2.6 Al–Al (3.25 Å) bonds per nm², besides 10.4 Al–H (3.07 Å) and 3.9 H–H (1.95 Å) contacts, for the two new faces together.", "Another cut of this face gives 1.14 J/m², as the mean of its two sides.", "Another cut of this face gives 1.15 J/m²."]}, "run_times": {"this_property": ["The learned potential PET-OMat, first guess at the structure, which DFT may not use (14 atoms): 7 s on 4 vCPUs (Intel Xeon).", "The learned potential PET-OMat, screening and relaxations of candidate slabs, 3 runs (at most 112 atoms): from 2.1 min (1 face) to 5.7 min (13 faces) on 16 vCPUs, summing to 10 min.", "r²SCAN relaxation in a fixed cell, 6 runs (cell with vacuum): from 47 s (28 atoms, 36 k-points, 6 steps) to 3.9 min (84 atoms, 18 k-points, 14 steps) on 16 vCPUs, summing to 11 min.", "r²SCAN single point, 11 runs: from 13 s (14 atoms, 972 k-points) to 2.7 min (56 atoms, 45 k-points, cell with vacuum) on 16 vCPUs, summing to 13 min.", "Together these used 9.1 vCPU-hours.", "These runs were for 6 cuts of its faces together."]}}